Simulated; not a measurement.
{"material": "amorphous Ge₃₅Sb₃₅Se₃₀", "family": "selector and phase-change alloys", "design": {"base": "Ge", "second": "Sb", "second_percent": 35, "third": "Se", "third_percent": 30, "fourth": null, "fourth_percent": 0}, "nominal_atomic_percent": {"Ge": 35.0, "Sb": 35.0, "Se": 30.0}, "method": "One cell of this glass, which learned potentials quenched from the melt and DFT then relaxed. One cell's values scatter about the glass's. The melts were cooled under a load, which was chosen to bring six trial glasses near their measured densities. So fast a quench leaves more disorder than a real glass has, and the composition may really crystallise or unmix. The cells were relaxed in r²SCAN+rVV10 at one k-point, without spin, first by VASP and then more tightly by our DFT code, which moved this cell's atoms by up to 0.03 Å. The density, the neighbours, the spectrum and HSE06's levels are our DFT code's, of the cells as it left them. The moduli, the formation energy and any dielectric constant are VASP's, of the cells as VASP had left them. A cell counts as relaxed if no force is over 0.15 eV/Å. A learned potential proposes how the ions follow a strain or a field, and directions in which it slides are pinned. That can leave one cell's modulus a fifth too high. The moduli are Voigt's averages, an upper bound. Neighbours are counted within 0.4 Å of the sum of their covalent radii but not across four-membered rings, and their means are over the atoms. The mean bond length averages each kind of bond's median. The formation energy is from the elements' crystals and molecules, whose runs had their own cutoff and k-meshes, with no correction. The electrons' responses are plain r²SCAN's. The spectrum is our DFT code's, of independent electrons on a 2×2×2 mesh, with the empty bands raised by HSE06's shift. Tauc's line is fitted where α is 100,000 to 400,000 per cm. The index is at 1550 nm, from that spectrum alone. The index leaves out the defects' absorption, below the Tauc gap or under 0.25 eV in r²SCAN. A nearly gapless cell's index can be a fifth from the others'. In plain r²SCAN this cell's gap is 0.25 eV at Γ, but 0.14 eV on the spectrum's mesh, so a gap at Γ overstates its band gap.", "check_against_measurements": {"summary": "Against measurements on chalcogenide films and glasses, this method's mean error, and its root-mean-square error in a change, were: density 3% low and 4% (32 cases, and 1 with no value); Young's modulus 14% low and 20% (32 cases); index 7% high and 11% (18 cases); dielectric constant κ 4% high and 24% (8 cases, and 2 with no value); Tauc gap 22% low and 29% (27 cases). Over amorphous materials of all sorts, they were 1% high and 2% for 50 bond lengths, and 1% high and 13% for 53 coordination numbers. Between like materials the Tauc gap did no better than predicting no change. There were too few cases to judge dielectric constant κ. No formation energy or thermal conductivity was compared. The check didn't have our DFT code's relaxation, spectra and levels, so the errors with those are untested.", "properties": {"density": {"bar": "met", "least_change_taken_as_resolved": "10%"}, "Young's modulus": {"bar": "missed, with an error in a change of 20%, against a bar of 13% and 44% for predicting no change", "least_change_taken_as_resolved": "22%"}, "refractive index": {"bar": "missed, with an error in a change of 11%, against a bar of 3.5% and 22% for predicting no change", "least_change_taken_as_resolved": "13%"}, "mean bond length": {"bar": "missed, with an error in a change of 2.7% among films, against a bar of 2% and 22% for predicting no change", "least_change_taken_as_resolved": "4%"}, "mean coordination number": {"bar": "missed, with an error in a change of 13% (15% among films), against a bar of 10% and 69% for predicting no change", "least_change_taken_as_resolved": "17%"}}, "failed": {"Tauc gap, between like materials": "an error in a change of 29%, against a bar of 9% and 24% for predicting no change"}}, "atoms_in_the_cell": {"Ge": 34, "Sb": 34, "Se": 29}, "density_g_per_cm3": 5.404, "youngs_modulus_gpa": null, "mean_coordination": 3.155, "mean_bond_length_angstrom": 2.61, "formation_energy_ev_per_atom": -0.016, "refractive_index": 4.433, "tauc_gap_ev": 0.456, "bulk_modulus_gpa": null, "shear_modulus_gpa": null, "hse06_gap_between_levels_at_gamma_ev": 0.398, "failures": ["It gave no response to a field. As VASP had left it, its gap in r²SCAN is under 0.25 eV, which is too narrow for a finite field."], "structure_from_the_learned_potential": {"cubic_cell_side_angstrom": 14.007, "positions_angstrom": {"Ge": [[6.167, 6.864, 10.912], [11.915, 5.578, 8.176], [8.312, 13.285, 13.194], [8.576, 0.116, 6.206], [5.481, 8.382, 7.086], [8.443, 6.494, 4.403], [4.883, 0.776, 0.92], [9.643, 10.939, 7.4], [9.116, 10.694, 1.648], [13.328, 13.957, 10.695], [11.431, 7.99, 8.696], [3.17, 6.747, 4.332], [0.275, 7.443, 1.472], [13.521, 10.962, 8.426], [3.421, 4.41, 1.333], [3.115, 2.079, 2.119], [8.342, 10.131, 10.637], [5.594, 5.325, 2.133], [11.73, 6.225, 3.447], [8.886, 3.576, 6.956], [11.296, 11.848, 9.088], [10.798, 13.425, 13.661], [1.771, 5.785, 2.555], [8.119, 7.937, 11.909], [8.237, 1.897, 2.741], [3.095, 12.637, 3.338], [10.771, 6.773, 0.108], [7.216, 5.414, 0.311], [0.936, 13.926, 8.814], [5.827, 4.847, 12.288], [5.816, 1.222, 11.048], [4.556, 8.663, 10.461], [6.955, 8.423, 4.949], [3.058, 9.104, 7.131]], "Sb": [[12.562, 8.762, 3.016], [13.835, 4.513, 3.902], [13.3, 0.42, 2.856], [3.091, 12.92, 9.962], [11.196, 9.363, 0.551], [3.583, 5.203, 8.784], [0.442, 5.926, 6.322], [2.302, 7.845, 9.302], [6.912, 4.787, 5.704], [0.539, 2.239, 11.428], [11.03, 2.828, 5.544], [3.036, 4.668, 6.04], [0.623, 12.547, 6.542], [3.661, 8.084, 13.859], [10.849, 2.561, 2.293], [3.239, 4.155, 12.643], [12.088, 2.843, 8.511], [0.848, 1.561, 0.729], [12.397, 8.32, 11.168], [3.371, 11.766, 7.153], [0.647, 10.11, 10.702], [1.592, 12.901, 13.929], [7.811, 10.832, 4.098], [6.228, 6.116, 8.398], [6.051, 3.153, 3.581], [3.296, 1.043, 4.606], [12.178, 3.817, 11.374], [0.977, 2.56, 8.542], [0.529, 1.537, 5.155], [9.584, 5.299, 2.005], [0.666, 11.885, 2.464], [1.403, 8.461, 5.178], [13.182, 12.108, 12.621], [5.158, 7.861, 3.054]], "Se": [[7.868, 1.627, 7.861], [10.199, 10.54, 5.121], [9.071, 8.775, 8.426], [10.73, 10.699, 11.152], [13.481, 5.828, 10.236], [1.421, 9.271, 0.445], [7.617, 12.186, 7.27], [2.265, 6.55, 12.292], [13.018, 5.891, 0.061], [12.645, 9.198, 7.059], [10.592, 6.34, 5.571], [7.284, 1.263, 0.502], [4.795, 12.533, 1.602], [10.474, 12.706, 1.946], [4.076, 1.04, 12.687], [5.81, 10.021, 8.884], [4.495, 0.975, 9.11], [9.442, 4.935, 8.828], [7.297, 13.374, 11.024], [10.953, 1.816, 13.727], [7.025, 3.252, 10.951], [7.53, 11.16, 13.881], [9.849, 6.228, 11.947], [10.908, 0.214, 5.808], [7.494, 0.025, 4.084], [4.221, 10.103, 12.311], [11.084, 0.13, 9.773], [3.991, 10.78, 4.464], [7.305, 7.844, 0.163]]}}, "structure_relaxed_by_dft": {"cubic_cell_side_angstrom": 13.984, "positions_angstrom": {"Ge": [[6.182, 6.809, 10.895], [11.853, 5.458, 8.267], [8.191, 13.3, 13.177], [8.549, 0.148, 6.202], [5.501, 8.335, 7.026], [8.531, 6.57, 4.249], [4.897, 0.774, 0.981], [9.601, 10.927, 7.356], [9.095, 10.733, 1.64], [13.342, 13.826, 10.786], [11.409, 7.922, 8.674], [3.156, 6.84, 4.269], [0.296, 7.458, 1.447], [13.448, 11.027, 8.375], [3.37, 4.447, 1.277], [3.177, 2.113, 2.186], [8.331, 10.105, 10.606], [5.524, 5.41, 2.069], [11.751, 6.161, 3.445], [8.911, 3.589, 6.929], [11.223, 11.899, 9.03], [10.695, 13.438, 13.425], [1.736, 5.776, 2.536], [8.15, 7.902, 11.862], [8.118, 1.992, 2.767], [3.142, 12.588, 3.42], [10.804, 6.782, 0.083], [7.234, 5.393, 0.331], [0.887, 13.786, 8.823], [5.868, 4.798, 12.28], [5.728, 1.228, 11.034], [4.571, 8.625, 10.484], [6.974, 8.427, 4.854], [3.073, 9.061, 7.111]], "Sb": [[12.549, 8.698, 3.037], [13.807, 4.454, 3.891], [13.395, 0.448, 2.903], [3.049, 12.873, 10.03], [11.175, 9.381, 0.599], [3.548, 5.165, 8.728], [0.417, 5.966, 6.273], [2.347, 7.752, 9.269], [6.993, 4.861, 5.61], [0.605, 2.168, 11.423], [11.039, 2.858, 5.497], [3.022, 4.756, 5.94], [0.814, 12.319, 6.397], [3.673, 8.136, 13.809], [10.736, 2.504, 2.2], [3.265, 4.164, 12.549], [12.006, 2.614, 8.486], [0.913, 1.493, 0.739], [12.416, 8.375, 11.133], [3.529, 11.724, 7.285], [0.654, 10.193, 10.659], [1.702, 12.774, 13.961], [7.786, 10.864, 4.05], [6.186, 6.072, 8.363], [5.942, 3.269, 3.588], [3.322, 1.058, 4.675], [12.181, 3.707, 11.367], [0.898, 2.445, 8.486], [0.572, 1.216, 5.412], [9.659, 5.248, 1.923], [0.688, 11.879, 2.558], [1.379, 8.554, 5.147], [13.287, 11.932, 12.658], [5.135, 7.928, 2.951]], "Se": [[7.857, 1.663, 7.852], [10.189, 10.563, 5.085], [9.056, 8.774, 8.413], [10.742, 10.68, 11.102], [13.455, 5.741, 10.173], [1.428, 9.316, 0.44], [7.58, 12.183, 7.257], [2.269, 6.586, 12.258], [13.052, 5.903, 0.006], [12.63, 9.179, 7.062], [10.572, 6.263, 5.549], [7.208, 1.38, 0.504], [4.834, 12.506, 1.67], [10.431, 12.768, 1.823], [4.047, 1.17, 12.738], [5.815, 9.978, 8.869], [4.343, 1.024, 9.13], [9.424, 4.924, 8.866], [7.012, 13.237, 11.07], [10.654, 1.926, 13.575], [7.054, 3.181, 10.939], [7.466, 11.135, 13.894], [9.854, 6.177, 11.947], [10.867, 0.202, 5.765], [7.36, 0.151, 4.137], [4.204, 10.176, 12.265], [11.019, 0.11, 9.988], [4.013, 10.704, 4.55], [7.343, 7.841, 0.148]]}}, "structure_as_vasp_had_left_it": {"cubic_cell_side_angstrom": 13.992, "positions_angstrom": {"Ge": [[6.188, 6.809, 10.898], [11.855, 5.457, 8.271], [8.197, 13.31, 13.174], [8.549, 0.141, 6.203], [5.499, 8.344, 7.029], [8.537, 6.576, 4.252], [4.905, 0.774, 0.983], [9.611, 10.931, 7.353], [9.103, 10.742, 1.635], [13.357, 13.832, 10.798], [11.408, 7.923, 8.68], [3.154, 6.857, 4.267], [0.297, 7.46, 1.45], [13.455, 11.032, 8.381], [3.373, 4.453, 1.272], [3.187, 2.119, 2.189], [8.327, 10.116, 10.607], [5.527, 5.426, 2.068], [11.759, 6.157, 3.448], [8.917, 3.578, 6.936], [11.228, 11.912, 9.033], [10.71, 13.451, 13.417], [1.735, 5.772, 2.538], [8.158, 7.907, 11.862], [8.131, 1.999, 2.763], [3.146, 12.602, 3.43], [10.811, 6.785, 0.08], [7.24, 5.399, 0.327], [0.894, 13.79, 8.831], [5.873, 4.796, 12.282], [5.728, 1.229, 11.039], [4.573, 8.628, 10.493], [6.98, 8.44, 4.858], [3.067, 9.066, 7.115]], "Sb": [[12.553, 8.707, 3.042], [13.816, 4.437, 3.897], [13.402, 0.449, 2.913], [3.05, 12.876, 10.054], [11.186, 9.39, 0.591], [3.542, 5.157, 8.738], [0.411, 5.972, 6.276], [2.34, 7.756, 9.282], [6.996, 4.859, 5.614], [0.613, 2.17, 11.448], [11.052, 2.845, 5.501], [3.028, 4.766, 5.937], [0.812, 12.331, 6.4], [3.689, 8.134, 13.823], [10.757, 2.501, 2.189], [3.261, 4.164, 12.545], [12.023, 2.607, 8.498], [0.909, 1.498, 0.745], [12.417, 8.374, 11.145], [3.535, 11.732, 7.293], [0.656, 10.193, 10.67], [1.703, 12.777, 13.977], [7.788, 10.883, 4.051], [6.184, 6.071, 8.359], [5.942, 3.271, 3.582], [3.326, 1.071, 4.687], [12.188, 3.712, 11.384], [0.916, 2.447, 8.502], [0.568, 1.23, 5.432], [9.663, 5.244, 1.919], [0.684, 11.876, 2.575], [1.365, 8.569, 5.145], [13.288, 11.933, 12.674], [5.138, 7.952, 2.946]], "Se": [[7.858, 1.652, 7.861], [10.199, 10.571, 5.079], [9.056, 8.779, 8.409], [10.741, 10.694, 11.108], [13.463, 5.756, 10.178], [1.448, 9.323, 0.465], [7.579, 12.179, 7.249], [2.268, 6.594, 12.266], [13.064, 5.91, 13.991], [12.632, 9.183, 7.066], [10.576, 6.248, 5.555], [7.216, 1.382, 0.496], [4.836, 12.51, 1.671], [10.447, 12.778, 1.811], [4.048, 1.173, 12.748], [5.811, 9.99, 8.877], [4.336, 1.024, 9.137], [9.423, 4.919, 8.873], [7.002, 13.238, 11.074], [10.665, 1.936, 13.568], [7.063, 3.177, 10.942], [7.47, 11.144, 13.897], [9.859, 6.176, 11.95], [10.871, 0.188, 5.772], [7.359, 0.159, 4.136], [4.211, 10.182, 12.278], [11.03, 0.122, 9.992], [4.032, 10.727, 4.573], [7.351, 7.849, 0.144]]}}, "notes_on_the_results": {"why_null": "Values of youngs_modulus_gpa, bulk_modulus_gpa and shear_modulus_gpa that aren't known to be sound are left out."}, "run_times": ["melt and quench on a learned NEP in LAMMPS, and an anneal on PET-MAD-S 1.6, 6 runs (97 to 103 atoms): 729 to 1,339 s each on 4 vCPUs (AMD EPYC, Intel Xeon).", "r²SCAN+rVV10 relaxation in our DFT code, 6 runs (97 to 103 atoms): 86 to 155 s each on 8 vCPUs (AMD EPYC).", "r²SCAN optical spectrum and HSE06 levels in our DFT code, 6 runs (97 to 103 atoms): 116 to 159 s each on 16 vCPUs (AMD EPYC)."]}